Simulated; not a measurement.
{"formula": "Mn5Si3", "space_group": "P6_3/mcm", "property": "relaxed structure and ground state", "method": {"name": "HSEsol", "program": "dft", "in_general": "The crystal is relaxed with density functional theory in a plane-wave PAW code, using HSEsol, a hybrid of PBEsol with a quarter of exact exchange at short range, with spin. DFT starts from a learned potential's guess (PET-MAD or PET-OMat) where that lies near the starting structure, and from the starting structure too where the guess goes far. A few collinear magnetic orders are tried wherever a moment survives, and the relaxation keeps the starting symmetry unless such an order lowers it. All this is at 0 K, for perfectly ordered crystals, without zero-point energy, spin–orbit coupling, a Hubbard U or long-range dispersion forces. Here r²SCAN relaxes each crystal first and searches its magnetic orders. HSEsol then relaxes it again on a coarser k-mesh, and its energy is corrected to the usual mesh by the change that r²SCAN shows between the two. In HSE06, where we tested it, that leaves an error of about 2 meV per atom in an insulator, and up to 20 in a metal. Where both functionals give a crystal no moments and a gap of over 0.15 eV, and r²SCAN shows that the coarser mesh displaces its structure, that is corrected in the same way.", "caveats": ["In a magnetic alloy or element, HSEsol has several states of the d orbitals, and one of lower symmetry may lie below this one. In our tests in HSE06 one did in four of eight such metals, by 0.04 to 0.21 eV per atom. Opposed spins can themselves lower the symmetry and reach such a state, so the difference between the two orders may be off by as much.", "HSEsol keeps HSE06's screening length, which HSE06's authors chose partly by its agreement with 13 solids' measured band gaps."]}, "notes": ["In a magnetic alloy or element, HSEsol has several states of the d orbitals, and one of lower symmetry may lie below this one. In our tests in HSE06 one did in four of eight such metals, by 0.04 to 0.21 eV per atom. Opposed spins can themselves lower the symmetry and reach such a state, so the difference between the two orders may be off by as much.", "HSEsol began from r²SCAN's result, and ran on a coarser k-mesh. Its energy is corrected to the usual mesh by the change that r²SCAN shows between the two, which in a metal leaves it uncertain by 5 to 20 meV per atom."], "values": {"volume_Å3_per_atom": 12.92, "density_g_per_cm3": 5.77, "formation_energy_eV_per_atom": -0.214, "band_gap_eV": 0.0, "magnetic_order": "ferromagnetic", "net_spin_moment_μB_per_formula_unit": 15.52, "largest_atomic_spin_moment_μB": 3.54}, "structure": {"cell": {"a": 7.009, "c": 4.858}, "sites": [["Mn", "4d", "1/3", "2/3", 0], ["Mn", "6g", 0.2421, 0, 0.25], ["Si", "6g", 0.6011, 0, 0.25]], "relaxed_in": "HSEsol", "starting_structure": "a measured one from the Crystallography Open Database", "before_relaxation": {"space_group": "P6_3/mcm", "cell": {"a": 6.91, "c": 4.814}, "sites": [["Mn", "4d", "1/3", "2/3", 0], ["Mn", "6g", 0.2358, 0, 0.25], ["Si", "6g", 0.5992, 0, 0.25]]}}, "measured": ["Measured at an unlisted temperature: a = 6.910 Å and c = 4.814 Å (Acta Chemica Scandinavica, 1960; COD 9016260). The relaxed volume is 3.8% larger. In the measured cell, the relaxed fractional coordinates put every atom within 0.05 Å of its measured place."], "notes_on_the_results": {"notes": ["Relaxed Mn₅Si₃: space group P6_3/mcm, 16 atoms in the primitive cell, 12.92 Å³ per atom, 5.77 g/cm³", "Neighbours: Mn1 has 8 Mn (2 at 2.43 and 6 at 2.97 Å) and 6 Si at 2.46 Å. Mn2 has 5 Si (2 at 2.44, 1 at 2.52 and 2 at 2.67 Å) and 10 Mn (2 at 2.94, 4 at 2.96 and 4 at 2.97 Å). Si has 9 Mn at 2.44 to 2.67 Å and 2 Si at 2.81 Å.", "Formation energy: −0.214 eV per atom, from antiferromagnetic δ-Mn (space group Im-3m, not its usual form) and Si (space group Fd-3m).", "Magnetism: ferromagnetic, with a net moment of 15.52 μB per formula unit (μ₀M = 1.750 T). The moments within atomic spheres, whose radii are about 0.4 of each atom's shortest bond and so grow with it, are Mn1 2.86, Mn2 3.54, Si −0.24 μB. r²SCAN searched the magnetic orders from 15 collinear starts, and its best with opposed spins was then relaxed in HSEsol too. In HSEsol that lies 46 meV per Mn above parallel spins, give or take 32 on these k-meshes. In r²SCAN itself, the best order with opposed spins lies 88 meV per Mn above parallel spins.", "r²SCAN had relaxed the crystal to 12.65 Å³ per atom.", "Band gap (HSEsol): none, so it is a metal."]}, "run_times": {"this_calculation": ["r²SCAN single point, 9 runs (16 atoms, spin-polarised): from 8 s (80 k-points) to 66 s (200 k-points, light settings) on 4 vCPUs, summing to 5.3 min.", "r²SCAN single point, 13 runs (spin-polarised): from 5 s (16 atoms, 200 k-points, light settings) to 2.7 min (32 atoms, 240 k-points) on 16 vCPUs, summing to 6.5 min.", "r²SCAN relaxation, 3 runs (spin-polarised): from 11 s (16 atoms, 288 k-points, 6 steps) to 48 s (32 atoms, 96 k-points, 7 steps) on 16 vCPUs (AMD EPYC), summing to 73 s.", "r²SCAN single point, 2 runs (16 atoms, 200 k-points, spin-polarised, light settings): 83 s to 3.7 min each on 16 vCPUs (Intel Xeon).", "r²SCAN single point, with its SCF unconverged (16 atoms, 200 k-points, spin-polarised, light settings): 5.4 min on 4 vCPUs (AMD EPYC).", "HSEsol single point, 2 runs (16 atoms, 4×4×4 k-mesh, spin-polarised): 1.9 to 3.0 min each on 16 vCPUs.", "HSEsol single point, 2 runs (32 atoms, 32 k-points, spin-polarised): 11 to 33 min each on 32 vCPUs (AMD EPYC).", "HSEsol relaxation (16 atoms, 4×4×4 k-mesh, spin-polarised, 5 steps): 4.3 min on 16 vCPUs (AMD EPYC).", "HSEsol relaxation (32 atoms, 32 k-points, spin-polarised, 8 steps): 55 min on 32 vCPUs (AMD EPYC).", "Together these used 59 vCPU-hours."]}}